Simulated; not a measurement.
{"formula": "CoRu2O6", "space_group": "Cmmm", "property": "Bader charges", "method": {"name": "r²SCAN+U (U = 2.3 eV on Co), with Bader's analysis of the density", "program": "our DFT code", "known_error": "In our tests on over 100 crystals, our DFT code's and VASP's mean charges of an element differed by 0.01 e in the median, and by about 0.3 e at most, in perchlorates, where our DFT code's match a calculation with all the electrons."}, "notes": ["Sites are numbered by element in the order of the structure's list, and are given only where an element's atoms differ by 0.05 e or more.", "A Bader charge is not an oxidation state: in a salt it's usually smaller, and in an alloy it also counts how the atoms share the space.", "Our own script averages the atoms' charges, and gives any maximum of the density on a bond between two like atoms of a non-metal or metalloid to those atoms.", "Electrons between the atoms, as in an electride, count as an atom's unless the density has a maximum there.", "The remaining notes are on the crystal's structure and ground state.", "r²SCAN+U can choose the wrong magnetic order, or give one to a crystal that really has none.", "With a U, an order of the d orbitals can distort a crystal far more than it really does."], "caution": "The crystal's structure or ground state is in some doubt; see the notes after the results.", "values": {"mean_charges_e": {"Co": 1.63, "Ru": 2.09, "O": -0.97}, "charges_of_unlike_sites_e": {"Co1": 1.52, "Co2": 1.74}, "mean_basin_volumes_Å3": {"Co": 8.1, "Ru": 9.9, "O": 10.9}}, "structure": {"cell": {"a": 6.42, "b": 6.423, "c": 9.083}, "sites": [["Co", "2a", 0, 0, 0], ["Co", "2c", 0.5, 0, 0.5], ["Ru", "4k", 0, 0, 0.331], ["Ru", "4l", 0, 0.5, 0.1692], ["O", "4g", 0.3104, 0, 0], ["O", "4j", 0, 0.1943, 0.5], ["O", "8n", 0, 0.203, 0.1761], ["O", "8o", 0.3002, 0, 0.3319]], "relaxed_in": "r²SCAN+U (U = 2.3 eV on Co)", "starting_structure": "a guess, made by putting other elements into another crystal's structure, and relaxing or resizing it with learned potentials"}, "ground_state": {"method": "r²SCAN+U", "program": "our DFT code", "energy_above_hull_meV_per_atom": 14, "magnetic_order": "ferrimagnetic", "kind_of_order_is_decided_in_this_method": false}, "notes_on_the_results": {"notes": ["The remaining notes are on the crystal's structure and ground state.", "The crystal's structure is within 0.1 Å of space group P4_2/mnm.", "The crystal's relaxation began in space group P4_2/mnm with 18 atoms in the primitive cell, and didn't keep that symmetry.", "The crystal lies 14 meV per atom above another structure of this formula, one built by analogy with a form of CoTa₂O₆, in space group P4_2/mnm too, with much the same sites.", "The magnetic order is undecided, since the states that were compared may fill their orbitals differently.", "An earlier run with moments ended about 14 meV per atom below the ground state that is given, in a state of the electrons that the final runs didn't find again. So the crystal's energy is probably too high by about that, and the differences between its magnetic orders are in doubt.", "The crystal comes out as a metal with its U, which suits insulators: a U favours moments, and an order of charges or orbitals that would open a gap can be missed.", "The ground state leaves out spin–orbit coupling, which is strong on Ru, and can change or remove the moments, and with them the order and any gap."]}, "run_times": {"this_property": ["Our DFT code, r²SCAN+U single point with Bader charges (18 atoms, 486 k-points, spin-polarised): 71 s on 16 vCPUs (AMD EPYC)."]}}